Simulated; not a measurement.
{"formula": "CsCuCrF6", "space_group": "Imma", "property": "altermagnetism and spin splitting", "method": {"name": "r²SCAN+U (U = 3 eV on Cu and 1 eV on Cr)", "program": "dft", "known_error": "Its classing of a given order agreed with a second analysis for all 137 antiferromagnets in our tests, so it is as sure as the calculated order and structure."}, "notes": ["The remaining notes are on the crystal's structure and ground state.", "In our tests on five chlorides and bromides, the gap in r²SCAN with a U was up to 1.5 eV too narrow. We have tested no fluoride, whose gap may be several eV too narrow.", "r²SCAN+U can choose the wrong magnetic order, or give one to a crystal that really has none."], "caution": "The crystal's structure or ground state is in some doubt; see the notes after the results.", "structure": {"cell": {"a": 7.083, "b": 7.376, "c": 10.542}, "sites": [["Cs", "4e", 0, 0.25, 0.6197], ["Cu", "4c", 0.25, 0.25, 0.25], ["Cr", "4a", 0, 0, 0], ["F", "4e", 0, 0.25, 0.3142], ["F", "4e", 0, 0.25, 0.9436], ["F", "16j", 0.1922, 0.0453, 0.1212]], "relaxed_in": "r²SCAN+U (U = 3 eV on Cu and 1 eV on Cr)", "starting_structure": "a calculated one from the Materials Project"}, "values": {"is_altermagnet": false, "largest_spin_moment_within_a_sphere_μB": 2.39}, "ground_state": {"method": "r²SCAN+U", "program": "dft", "energy_above_hull_meV_per_atom": 0, "magnetic_order": "antiferromagnetic"}, "notes_on_the_results": {"notes": ["In the calculated order, spins are opposed in half of the Cu–Cu pairs at 3.54 Å and in 3/4 of the Cr–Cu pairs at 3.67 Å. The real crystal's pattern can be another.", "It isn't an altermagnet, since a translation takes one spin's atoms to the other's, which makes the two spins' bands the same at every k-point. None of the orders that were searched is one.", "The remaining notes are on the crystal's structure and ground state.", "In its magnetic order, a distortion shifts atoms by up to 0.01 Å, which is averaged out in the structure that is given."]}}